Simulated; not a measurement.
{"formula": "AgGe2BO6", "space_group": "C2/c", "property": "electric field gradients and quadrupole couplings", "method": {"name": "r²SCAN", "program": "dft", "known_error": "In our tests on 74 crystals, 83 quadrupole couplings of various elements lay typically 10% from the measured ones, and within 25% four times in five, though small ones can be far off."}, "notes": ["The gradients are for atoms at rest. Vzz is the tensor's principal value of largest size. A coupling is the size of eQVzz/h, for the isotope's tabulated quadrupole moment Q (Stone, IAEA, INDC(NDS)-0833, 2021). A site's number counts its element's sites in the structure's order.", "The remaining notes are on the crystal's structure and ground state.", "r²SCAN puts Cu's and Ag's filled d levels too high, so such a compound's gap is typically 0.8 to 1.5 eV too narrow, and can close."], "caution": "Some of these results are doubtful; see the notes after them.", "values": {"sites": {"Ag": {"Vzz_1e21_V_per_m2": -12.6, "asymmetry": 0.83}, "Ge": {"Vzz_1e21_V_per_m2": -3.36, "asymmetry": 0.23, "isotope": "73Ge", "quadrupole_coupling_size_MHz": 15.9, "highest_NQR_line_MHz": 2.64}, "B": {"Vzz_1e21_V_per_m2": -0.182, "asymmetry": 0.97, "Vzz_axis": "at 43° to its shortest bond (to O)", "isotope": "11B", "quadrupole_coupling_size_MHz": 0.179, "highest_NQR_line_MHz": 0.103}, "O1": {"Vzz_1e21_V_per_m2": 11.7, "asymmetry": 0.7, "isotope": "17O", "quadrupole_coupling_size_MHz": 7.23, "highest_NQR_line_MHz": 2.01}, "O2": {"Vzz_1e21_V_per_m2": 10.2, "asymmetry": 0.66, "isotope": "17O", "quadrupole_coupling_size_MHz": 6.34, "highest_NQR_line_MHz": 1.77}, "O3": {"Vzz_1e21_V_per_m2": 14.3, "asymmetry": 0.2, "isotope": "17O", "quadrupole_coupling_size_MHz": 8.86, "highest_NQR_line_MHz": 2.64}}}, "structure": {"cell": {"a": 10.079, "b": 10.261, "c": 5.72, "beta": 121.53}, "sites": [["Ag", "4e", 0, 0.1352, 0.25], ["Ge", "8f", 0.1961, 0.4148, 0.0694], ["B", "4e", 0, 0.8028, 0.25], ["O", "8f", 0.0916, 0.2707, 0.0045], ["O", "8f", 0.1039, 0.111, 0.7063], ["O", "8f", 0.1477, 0.4788, 0.7518]], "relaxed_in": "r²SCAN", "starting_structure": "a calculated one from the Alexandria database"}, "ground_state": {"method": "r²SCAN", "program": "dft", "energy_above_hull_meV_per_atom": 60, "magnetic_order": "none"}, "notes_on_the_results": {"notes": ["By Löwdin's projections, B's p orbital along the axis of Vzz holds 0.59 electrons, and the two across it 0.59 each on average. These counts move charge from anions to cations, so they compare only between sites with like neighbours, and to about 0.03 electron. In our tests an imbalance of under 0.2 electron followed the gradient poorly.", "Where the asymmetry is near 1, Vzz's sign and axis say little."]}, "run_times": {"this_property": ["r²SCAN single point with electric field gradients (20 atoms, 168 k-points): 9 s on 16 vCPUs (AMD EPYC).", "r²SCAN single point (20 atoms, 168 k-points): 13 s on 16 vCPUs (AMD EPYC).", "Together these used 5.9 vCPU-minutes."]}}